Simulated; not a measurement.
{"formula": "Na3NpZr2S6", "space_group": "C2/m", "property": "band gap", "method": {"name": "HSE06, without phonons or spin–orbit coupling", "program": "dft", "known_error": "In our tests HSE06 left no gap in two magnets that are measured to have one of about 1 eV or more."}, "notes": ["The calculation keeps the crystal's symmetry, so it could miss a gap that needs orbitals or charges to order, or atoms to pair.", "The remaining notes are on the crystal's structure and ground state.", "A partly filled 5f shell has several states in r²SCAN, and a calculation can end in one that is up to 0.1 eV per atom above the lowest, with another gap and another ranking of the magnetic orders. In our tests, r²SCAN's volumes for metals with moments on uranium, plutonium or americium ran from 6% too small to 15% too large.", "The ground state's moments on neptunium are the spins alone, without the orbital moments that spin–orbit coupling brings. The real moments on neptunium, and their order, may be quite different, and in many such metals they vanish.", "DFT can miss strong correlation in the 5f bands of neptunium, so the real states at the Fermi level may be quite different.", "r²SCAN can give a metal moments that are too large, or that the real one lacks, and can choose the wrong order."], "structure": {"cell": {"a": 6.588, "b": 11.42, "c": 7.072, "beta": 108.21}, "sites": [["Na", "2a", 0, 0, 0], ["Na", "4g", 0, 0.3368, 0], ["Np", "2d", 0, 0.5, 0.5], ["Zr", "4h", 0, 0.1672, 0.5], ["S", "4i", 0.2253, 0, 0.7279], ["S", "8j", 0.2518, 0.3246, 0.728]], "relaxed_in": "r²SCAN", "starting_structure": "a calculated one from the Alexandria database"}, "values": {"band_gap_eV": 0.0}, "ground_state": {"method": "r²SCAN", "program": "dft", "energy_above_hull_meV_per_atom": 32, "band_gap_eV": 0.0, "band_gap_with_spin_orbit_eV": 0.0, "magnetic_order": "antiferromagnetic"}, "run_times": {"this_property": ["HSE06 single point with band energies, with its SCF unconverged, 2 runs (24 atoms, 32 k-points, bands at 5 k-points, spin-polarised): 2.5 to 4.3 min each on 32 vCPUs (Intel Xeon).", "PBEsol+U single point, 3 runs (24 atoms, 8 k-points, spin-polarised): 25 s to 2.8 min each on 4 vCPUs (Intel Xeon), summing to 3.9 min.", "PBEsol+U search for the lowest filling of the orbitals (24 atoms, 8 k-points, spin-polarised, light settings): 4.4 min on 4 vCPUs (Intel Xeon).", "HSE06 single point with band energies (24 atoms, 32 k-points, bands at 5 k-points, spin-polarised): 39 min on 32 vCPUs (Intel Xeon).", "Together these used 25 vCPU-hours."]}}